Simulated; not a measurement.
{"formula": "Co2Al", "space_group": "Cmcm", "property": "plasma frequency and Fermi velocity", "method": {"name": "r²SCAN", "program": "The DFT code and BoltzTraP2 26.3.1", "known_error": "In our tests on 28 metals, its plasma frequencies missed the measured ones by 13% in the median and were mostly too high, most of all in the magnets Fe and FeSn, at 1.7 and 2.6 times the measured."}, "notes": ["BoltzTraP2 interpolated the bands from 1269 irreducible k-points. The sums over the Fermi surface are at 300 K, without spin–orbit coupling. The plasma frequency is Drude's, unscreened. All electrons are taken to have one mean free path λ, which isn't calculated. Correlations that make electrons heavier are left out.", "These are the figures of the magnetic order that is given, and can change much with that order.", "The remaining notes are on the crystal's structure and ground state.", "r²SCAN puts the magnetic metals Cr, Fe and Co too low in energy beside many of their compounds, so one that has been made can seem unstable, most of all where that element is among its competing phases.", "r²SCAN can give a metal moments that are too large, or that the real one lacks, and can choose the wrong order."], "values": {"plasma_frequency_eV": 5.44, "rms_fermi_velocity_1e5_m_per_s": 4.2, "resistivity_times_mean_free_path_1e-16_ohm_m2": 9.7, "lowest_plasma_frequency_eV": 4.78, "highest_plasma_frequency_eV": 5.86, "resistivity_times_mean_free_path_along_best_axis_1e-16_ohm_m2": 8.1, "resistivity_times_mean_free_path_along_worst_axis_1e-16_ohm_m2": 14.2, "spin_polarisation_of_current_percent": 72}, "structure": {"cell": {"a": 2.828, "b": 12.185, "c": 3.988}, "sites": [["Co", "4c", 0, 0.0869, 0.25], ["Co", "4c", 0, 0.7468, 0.25], ["Al", "4c", 0, 0.4186, 0.25]], "relaxed_in": "r²SCAN", "starting_structure": "a calculated one from the Alexandria database"}, "ground_state": {"method": "r²SCAN", "program": "dft", "energy_above_hull_meV_per_atom": 60, "magnetic_order": "ferromagnetic"}, "notes_on_the_results": {"notes": ["The plasma frequency is 5.86 eV along c, 5.62 along a and 4.78 along b, with a root mean square of 5.44.", "The resistivity times λ is 8.10 × 10⁻¹⁶ Ω m² along a, 8.68 along c and 14.2 along b, with a harmonic mean of 9.70.", "The mean plasma frequency is 5.04 eV for the majority spin and 2.05 eV for the minority spin, which add in squares. In these sums the two spins have 0.17 and 0.56 states per eV and atom, with root-mean-square velocities of 8.05 and 1.81 × 10⁵ m/s. With one relaxation time, the current's spin polarisation is 72%, in favour of the majority spin."]}, "run_times": {"this_property": ["r²SCAN single point with band energies, 6 runs (6 atoms, 1,280 k-points, spin-polarised): from 11 s (bands at 212 k-points) to 15 s (bands at 320 k-points) on 16 vCPUs (AMD EPYC), summing to 80 s.", "BoltzTraP2, band interpolation and Boltzmann transport, 3 runs (6 atoms, 10 bands): from 22 s (212 irreducible k-points) to 26 s (1,269 irreducible k-points) on 4 vCPUs (Intel Xeon), summing to 72 s.", "Together these used 26 vCPU-minutes."]}}